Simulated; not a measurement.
{"formula": "Ba2IrN", "space_group": "P4/mmm", "property": "Bader charges", "method": {"name": "r²SCAN+rVV10, with Bader's analysis of the density", "program": "our DFT code", "known_error": "In our tests on over 100 crystals, our DFT code's and VASP's mean charges of an element differed by 0.01 e in the median, and by about 0.3 e at most, in perchlorates, where our DFT code's match a calculation with all the electrons."}, "notes": ["A Bader charge is not an oxidation state: in a salt it's usually smaller, and in an alloy it also counts how the atoms share the space.", "Our own script averages the atoms' charges, and gives any maximum of the density on a bond between two like atoms of a non-metal or metalloid to those atoms.", "Electrons between the atoms, as in an electride, count as an atom's unless the density has a maximum there.", "The values leave out spin–orbit coupling."], "structure": {"cell": {"a": 5.685, "c": 3.769}, "sites": [["Ba", "2e", 0, 0.5, 0.5], ["Ir", "1a", 0, 0, 0], ["N", "1b", 0, 0, 0.5]], "relaxed_in": "r²SCAN+rVV10", "starting_structure": "a calculated one from the Alexandria database"}, "values": {"mean_charges_e": {"Ba": 1.02, "Ir": -0.69, "N": -1.3}, "mean_basin_volumes_Å3": {"Ba": 35.9, "Ir": 36.3, "N": 12.0}, "electrons_outside_the_atoms_per_formula_unit": 0.05}, "ground_state": {"method": "r²SCAN+rVV10", "program": "our DFT code", "energy_above_hull_meV_per_atom": 0, "magnetic_order": "none"}, "notes_on_the_results": {"notes": ["The density has maxima away from the nuclei, whose 0.05 electrons per formula unit belong to no atom."]}, "run_times": {"this_property": ["Our DFT code, r²SCAN+rVV10 single point with Bader charges (4 atoms, 1,764 k-points): 21 s on 4 vCPUs (AMD EPYC)."]}}